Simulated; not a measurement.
{"formula": "CaBiCuSe3", "space_group": "P2_1/m", "property": "refractive index and optical absorption", "method": {"name": "r²SCAN+rVV10 by independent particles, moved to HSE06's gap, without excitons, local fields, phonons or spin–orbit coupling", "program": "dft", "known_error": "In our test on PbTe, whose gap spin–orbit coupling nearly closes, this method falsely made it a solar cell of 28% efficiency."}, "notes": ["If p, d or f levels of Bi form a band edge, spin–orbit coupling mixes them, which can brighten a weak or forbidden transition, though not one that parity forbids, and can shrink the spread between polarisations.", "The onsets share the error of HSE06's gap. In our tests on 56 compounds of Tl, Pb or Bi, HSE06 without spin–orbit coupling missed the measured gap by 0.5 eV on average, and was usually too wide.", "Coordinates of k are in the reciprocal axes of the conventional cell.", "The remaining notes are on the crystal's structure and ground state.", "The ground state's two gaps alone don't show whether spin–orbit coupling has inverted the bands.", "r²SCAN+rVV10 puts Cu's and Ag's filled d levels too high, so such a compound's gap is typically 0.6 to 1.1 eV too narrow, and can close.", "With spin–orbit coupling a gap in r²SCAN+rVV10 is usually too narrow, unless the bands are inverted, so it needn't be nearer the real one than the gap without."], "caution": "Some of these results are doubtful; see the notes after them.", "values": {"refractive_index_at_long_wavelengths": 3.06, "electronic_permittivity": 9.37, "refractive_index_at_589_nm": 3.54, "refractive_index_at_589_nm_by_polarisation": {"nearly perpendicular to the bc plane": 3.46, "along b": 3.47, "at 6° from c": 3.68}, "birefringence_at_long_wavelengths": 0.08, "birefringence_at_589_nm": 0.222, "abbe_number": null, "onset_of_direct_absorption_at_1_per_μm_eV": 2.25, "onset_above_band_gap_eV": 0.55, "onset_of_direct_absorption_at_10_per_μm_eV": 2.71, "direct_absorption_at_589_nm_per_μm": 0.3, "efficiency_of_an_ideal_solar_cell_0.5_μm_thick_by_direct_absorption_percent": 15.5}, "structure": {"cell": {"a": 8.472, "b": 4.018, "c": 8.852, "beta": 101.45}, "sites": [["Ca", "2e", 0.1722, 0.25, 0.2413], ["Bi", "2e", 0.6664, 0.25, 0.1666], ["Cu", "2e", 0.0737, 0.25, 0.5738], ["Se", "2e", 0.0946, 0.25, 0.8675], ["Se", "2e", 0.585, 0.25, 0.8296], ["Se", "2e", 0.7773, 0.25, 0.4981]], "relaxed_in": "r²SCAN+rVV10", "starting_structure": "a calculated one from the Alexandria database"}, "ground_state": {"method": "r²SCAN+rVV10", "program": "dft", "energy_above_hull_meV_per_atom": 60, "magnetic_order": "none"}, "notes_on_the_results": {"notes": ["Spin–orbit coupling takes much of HSE06's gap, so this spectrum, which lacks it, may be far from the real one.", "Every transition is moved up by 0.57 eV, which makes the least direct gap 1.71 eV, as in HSE06. That is also its band gap, to within 0.02 eV.", "The transition across r²SCAN+rVV10's least direct gap, at a point near k = (0.5, 0, −0.28), is weak: its Kane energy 2|p|²/m is 0.02 eV, as a mean over polarisations. The first transition at that point whose mean Kane energy is 1 eV or more lies 1.12 eV higher.", "Direct absorption that is under 1 per μm, but can still matter in a thick piece, begins at the least direct gap of 1.71 eV.", "Some polarisation reaches 1 per μm at 2.15 eV, and at 2.29 eV all of them do, a spread of 0.15 eV. The first polarisation lies at 23° from c and the last along b, 90° apart.", "Up to 9 eV, the mean ε₂, smoothed by 0.1 eV, has a peak of 18 at 4.3 eV.", "Light of 589 nm lies above the direct gap, so the index there is the real part of a complex one, which we haven't tested and which can change fast with the wavelength. The mean index rises by 0.4822 from 656 to 486 nm, for an Abbe number of 5.3, which doesn't count, since the crystal absorbs at or near those wavelengths.", "Sunlight (AM1.5G) offers 22.5 mA/cm² above the band gap of 1.70 eV, of which a film 500 nm thick on a mirror, with no reflection at its front, absorbs 12.2. With only the radiative loss of a perfect absorber with that gap, a film's efficiency would be 15.5%.", "Spin–orbit coupling, which is left out, narrows the least direct gap by 0.73 eV, and may move the onsets by as much. The absorption at 589 nm could then be much stronger. A solar cell's efficiency could be far from this one."]}, "run_times": {"this_property": ["HSE06 single point with band energies (12 atoms, 48 k-points, bands at 5 k-points): 38 s on 16 vCPUs (AMD EPYC).", "r²SCAN+rVV10 single point with independent-particle optics (12 atoms, 72 k-points, 157 bands, k·p interpolation between the k-points): 1.9 min on 4 vCPUs (AMD EPYC).", "r²SCAN+rVV10 single point with independent-particle optics (12 atoms, 72 k-points, 1 k-point for the optics, 29 empty bands): 46 s on 4 vCPUs (AMD EPYC).", "Together these used 21 vCPU-minutes."]}}